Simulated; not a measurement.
{"material": "amorphous Ge₃₄Ga₂₁Se₄₅", "family": "infrared chalcogenide glasses", "design": {"base": "Se", "second": "Ga", "second_percent": 21, "third": "Ge", "third_percent": 34, "fourth": null, "fourth_percent": 0}, "nominal_atomic_percent": {"Ga": 21.0, "Ge": 34.0, "Se": 45.0}, "method": "One cell of this glass, which learned potentials quenched from the melt and DFT then relaxed. One cell's values scatter about the glass's. The melts were cooled under a load, which was chosen to bring six trial glasses near their measured densities. So fast a quench leaves more disorder than a real glass has, and the composition may really crystallise or unmix. VASP then calculated the cells in r²SCAN+rVV10 at one k-point, without spin. A cell counts as relaxed if no force is over 0.15 eV/Å. A learned potential proposes how the ions follow a strain or a field, and directions in which it slides are pinned. That can leave one cell's modulus a fifth too high. The moduli are Voigt's averages, an upper bound. Neighbours are counted within 0.4 Å of the sum of their covalent radii but not across four-membered rings, and their means are over the atoms. The mean bond length averages each kind of bond's median. The formation energy is from the elements' crystals and molecules, whose runs had their own cutoff and k-meshes, with no correction. The electrons' responses are plain r²SCAN's. The spectrum is of independent electrons on a finer mesh, with the empty bands raised by HSE06's shift. Tauc's line is fitted where α is 100,000 to 400,000 per cm. The index is at 1550 nm, from that spectrum alone. The index leaves out the defects' absorption, below the Tauc gap or under 0.25 eV in r²SCAN. A nearly gapless cell's index can be a fifth from the others'.", "check_against_measurements": {"summary": "Against measurements on chalcogenide films and glasses, this method's mean error, and its root-mean-square error in a change, were: density 3% low and 4% (32 cases, and 1 with no value); Young's modulus 14% low and 20% (32 cases); index 7% high and 11% (18 cases); dielectric constant κ 4% high and 24% (8 cases, and 2 with no value); Tauc gap 22% low and 29% (27 cases). Over amorphous materials of all sorts, they were 1% high and 2% for 50 bond lengths, and 1% high and 13% for 53 coordination numbers. Between like materials the Tauc gap did no better than predicting no change. There were too few cases to judge dielectric constant κ. No formation energy or thermal conductivity was compared.", "properties": {"density": {"bar": "met", "least_change_taken_as_resolved": "10%"}, "Young's modulus": {"bar": "missed, with an error in a change of 20%, against a bar of 13% and 44% for predicting no change", "least_change_taken_as_resolved": "22%"}, "refractive index": {"bar": "missed, with an error in a change of 11%, against a bar of 3.5% and 22% for predicting no change", "least_change_taken_as_resolved": "13%"}, "mean bond length": {"bar": "missed, with an error in a change of 2.7% among films, against a bar of 2% and 22% for predicting no change", "least_change_taken_as_resolved": "4%"}, "mean coordination number": {"bar": "missed, with an error in a change of 13% (15% among films), against a bar of 10% and 69% for predicting no change", "least_change_taken_as_resolved": "17%"}}, "failed": {"Tauc gap, between like materials": "an error in a change of 29%, against a bar of 9% and 24% for predicting no change"}}, "doubts": ["Its gap in r²SCAN is under 0.25 eV on the spectrum's finer mesh, and defect levels often inflate such a cell's ε∞, which here is 10.9."], "atoms_in_the_cell": {"Ga": 20, "Ge": 33, "Se": 44}, "density_g_per_cm3": 4.891, "youngs_modulus_gpa": 45.195, "mean_coordination": 3.32, "mean_bond_length_angstrom": 2.476, "formation_energy_ev_per_atom": -0.272, "static_dielectric_constant": 15.857, "refractive_index": 3.555, "tauc_gap_ev": 0.66, "bulk_modulus_gpa": 30.743, "shear_modulus_gpa": 18.006, "electronic_dielectric_constant": 10.867, "hse06_gap_between_levels_at_gamma_ev": 0.83, "failures": [], "structure_from_the_learned_potential": {"cubic_cell_side_angstrom": 13.524, "positions_angstrom": {"Ga": [[3.231, 0.942, 7.428], [7.057, 13.185, 6.422], [9.023, 9.972, 5.489], [0.037, 1.955, 9.252], [1.219, 10.384, 2.674], [8.893, 11.23, 9.153], [11.752, 8.321, 8.15], [11.387, 11.716, 2.508], [0.288, 0.155, 0.782], [5.819, 7.895, 12.867], [5.164, 11.345, 9.278], [5.781, 0.166, 3.18], [1.481, 3.484, 2.52], [0.797, 0.067, 4.518], [0.047, 10.436, 12.652], [4.894, 9.954, 6.089], [8.77, 9.448, 1.194], [9.807, 3.823, 3.681], [9.935, 5.703, 0.312], [3.968, 0.898, 11.502]], "Ge": [[9.193, 1.376, 0.336], [11.375, 6.801, 3.184], [6.288, 3.419, 4.943], [7.962, 1.927, 6.092], [0.432, 6.608, 13.005], [11.28, 5.549, 10.467], [10.071, 3.379, 10.509], [9.008, 5.357, 7.195], [6.917, 3.596, 9.344], [11.485, 9.413, 11.883], [7.818, 0.237, 12.052], [7.946, 1.399, 2.575], [0.648, 11.716, 8.171], [6.266, 11.938, 13.005], [3.238, 7.157, 2.335], [6.205, 1.901, 11.058], [3.933, 6.035, 10.128], [9.029, 3.043, 8.122], [7.013, 6.77, 7.565], [8.906, 3.663, 12.807], [13.158, 10.562, 6.014], [13.483, 5.534, 9.479], [7.007, 8.668, 6.012], [2.858, 2.932, 5.969], [3.274, 2.523, 13.379], [4.423, 1.914, 4.259], [1.821, 8.671, 12.639], [5.497, 5.32, 6.34], [4.171, 4.733, 12.396], [11.617, 13.148, 10.686], [11.516, 6.963, 12.441], [4.233, 8.008, 4.591], [6.459, 6.031, 9.927]], "Se": [[6.357, 9.71, 0.871], [0.795, 2.518, 0.392], [2.911, 9.329, 1.212], [9.189, 11.992, 6.86], [7.519, 3.876, 2.808], [4.908, 13.161, 1.033], [3.339, 6.238, 5.938], [11.426, 4.485, 2.011], [12.178, 12.42, 4.74], [1.083, 5.937, 1.91], [7.734, 7.031, 11.743], [10.63, 5.378, 5.3], [12.701, 9.926, 1.504], [1.222, 9.281, 4.744], [0.572, 2.474, 4.548], [4.247, 11.923, 11.535], [5.512, 0.013, 8.279], [9.71, 1.488, 4.39], [9.727, 10.651, 12.908], [1.207, 4.935, 11.474], [7.056, 9.967, 9.763], [4.876, 3.611, 7.997], [12.071, 2.122, 11.241], [9.068, 7.198, 2.044], [3.936, 8.339, 11.336], [3.875, 3.236, 2.266], [9.993, 6.866, 8.915], [0.279, 3.864, 7.859], [0.479, 7.685, 8.579], [4.958, 6.159, 0.843], [11.179, 10.262, 9.551], [3.595, 10.041, 8.047], [9.103, 13.518, 10.005], [6.48, 7.334, 4.065], [6.376, 3.373, 12.996], [11.281, 8.909, 5.833], [11.488, 0.337, 1.439], [2.233, 0.89, 9.689], [2.111, 12.56, 6.268], [12.374, 0.082, 8.234], [1.831, 12.758, 2.493], [6.051, 11.79, 4.711], [9.169, 10.971, 3.119], [0.779, 12.638, 12.252]]}}, "structure_relaxed_by_dft": {"cubic_cell_side_angstrom": 13.512, "positions_angstrom": {"Ga": [[3.295, 1.326, 7.384], [7.092, 13.192, 6.41], [9.22, 10.005, 5.652], [13.495, 1.97, 9.214], [1.312, 10.273, 2.734], [8.894, 11.334, 9.17], [11.77, 8.36, 8.185], [11.493, 11.576, 2.661], [0.379, 13.47, 0.828], [5.808, 7.93, 13.127], [5.082, 11.479, 9.166], [5.794, 0.149, 2.977], [1.279, 3.4, 2.286], [0.845, 0.059, 4.505], [13.502, 10.277, 12.727], [4.923, 9.962, 5.97], [8.705, 9.339, 1.369], [9.711, 3.797, 3.663], [9.89, 5.585, 0.228], [3.946, 0.909, 11.395]], "Ge": [[9.287, 1.281, 0.157], [11.51, 6.565, 3.099], [6.228, 3.407, 4.898], [7.943, 1.947, 6.067], [0.344, 6.412, 12.863], [11.154, 5.566, 10.325], [9.976, 3.4, 10.442], [8.971, 5.429, 7.139], [6.698, 3.665, 9.387], [11.357, 9.343, 11.969], [7.642, 0.192, 12.054], [7.936, 1.404, 2.372], [0.9, 11.72, 8.296], [6.237, 11.61, 12.723], [3.195, 6.884, 2.608], [6.168, 1.914, 11.054], [3.856, 6.168, 10.218], [8.791, 3.175, 8.159], [6.975, 6.815, 7.654], [8.842, 3.535, 12.793], [13.394, 10.559, 6.163], [13.365, 5.472, 9.37], [7.155, 8.83, 6.278], [2.748, 3.109, 5.658], [3.219, 2.492, 13.251], [4.364, 1.824, 4.159], [1.772, 8.514, 12.772], [5.579, 5.448, 6.201], [4.22, 4.758, 12.429], [11.509, 13.184, 10.813], [11.444, 6.881, 12.347], [4.589, 8.165, 4.301], [6.406, 6.086, 10.011]], "Se": [[6.34, 9.476, 1.37], [0.743, 2.298, 0.215], [2.902, 9.082, 1.335], [9.307, 12.11, 6.886], [7.44, 3.881, 2.789], [4.991, 13.127, 0.814], [3.528, 6.56, 5.912], [11.338, 4.262, 1.967], [12.307, 12.331, 4.883], [0.869, 5.778, 1.654], [7.671, 7.158, 11.792], [10.611, 5.284, 5.329], [12.743, 9.75, 1.636], [1.506, 9.344, 4.89], [0.484, 2.47, 4.416], [4.049, 11.994, 11.321], [5.52, 0.177, 8.231], [9.648, 1.467, 4.333], [9.55, 10.52, 12.957], [1.104, 4.779, 11.286], [6.993, 10.054, 9.549], [4.753, 3.852, 7.969], [11.999, 2.215, 11.178], [9.209, 7.055, 2.045], [3.898, 8.399, 11.516], [3.7, 3.16, 2.172], [9.897, 6.974, 8.831], [13.508, 3.832, 7.685], [0.481, 7.67, 8.665], [4.917, 6.079, 0.918], [11.161, 10.258, 9.657], [3.6, 10.069, 7.953], [9.05, 0.081, 9.999], [6.877, 7.37, 4.335], [6.304, 3.431, 12.958], [11.474, 8.931, 5.859], [11.641, 0.148, 1.577], [2.392, 1.88, 9.685], [2.175, 12.784, 6.379], [12.449, 13.48, 8.385], [1.968, 12.66, 2.548], [6.146, 11.849, 4.654], [9.262, 10.883, 3.258], [0.732, 12.462, 12.226]]}}, "run_times": ["melt and quench on a learned NEP in LAMMPS, and an anneal on PET-MAD-S 1.6, 6 runs (97 to 103 atoms): 1,045 to 1,125 s each on 4 vCPUs (AMD EPYC).", "r²SCAN+rVV10 relaxation in VASP, 6 runs (97 to 103 atoms): 419 to 1,250 s each on 16 vCPUs (AMD EPYC, Intel Xeon).", "r²SCAN response to a field in VASP, 4 runs (97 to 103 atoms): 1,177 to 2,263 s each on 16 vCPUs (AMD EPYC, Intel Xeon).", "r²SCAN+rVV10 force constants in VASP, 4 runs (97 to 103 atoms): 550 to 824 s each on 16 vCPUs (AMD EPYC, Intel Xeon).", "r²SCAN+rVV10 elastic constants in VASP, 6 runs (97 to 103 atoms): 835 to 1,574 s each on 16 vCPUs (AMD EPYC, Intel Xeon).", "HSE06 levels in VASP, 4 runs (97 to 103 atoms): 171 to 206 s each on 16 vCPUs (AMD EPYC).", "r²SCAN optical spectrum in VASP, 4 runs (97 to 103 atoms): 464 to 637 s each on 16 vCPUs (AMD EPYC)."]}